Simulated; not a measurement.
{"formula": "MnCr2Se3S", "space_group": "Cm", "property": "effective masses", "method": {"name": "r²SCAN without spin–orbit coupling or phonons, as the bare bands' conductivity masses, averaged over each edge's carriers at 300 K", "program": "The DFT code and BoltzTraP2 26.3.1", "known_error": "We have no test on magnets, whose masses depend strongly on the functional."}, "notes": ["A carrier's mass is the harmonic mean over directions.", "The distance to the next band is the least at one k-point, among the states within 0.1 eV of the edge.", "The moments are held in their order, which a real crystal may have lost at 300 K. Another order, even of nearly the same energy, can halve or double a heavy mass.", "The remaining notes are on the crystal's structure and ground state.", "r²SCAN can choose the wrong magnetic order, or give one to a crystal that really has none."], "caution": "The crystal's structure or ground state is in some doubt; see the notes after the results.", "structure": {"cell": {"a": 13.469, "b": 3.651, "c": 6.307, "beta": 116.4}, "sites": [["Mn", "2a", 0, 0, 0], ["Cr", "2a", 0.2494, 0, 0.2541], ["Cr", "2a", 0.735, 0, 0.7711], ["Se", "2a", 0.3581, 0, 0.7086], ["Se", "2a", 0.6286, 0, 0.3158], ["Se", "2a", 0.865, 0, 0.2079], ["S", "2a", 0.1357, 0, 0.8337]], "relaxed_in": "r²SCAN", "starting_structure": "a calculated one from the Materials Project"}, "values": {"electron_mass_mₑ": 1.0, "electron_masses_by_direction_mₑ": {"at 7° from c": 0.47, "along b": 1.8, "at 7° from the normal to the bc plane": 5.1}, "electron_density_of_states_mass_mₑ": 1.6, "effective_density_of_conduction_states_at_300_K_per_cm3": 5.2e+19, "distance_to_the_next_conduction_band_of_its_spin_eV": 0.4, "hole_mass_mₑ": 1.3, "hole_masses_by_direction_mₑ": {"at 30° from the normal to the ab plane": 0.96, "along b": 1.6, "at 11° from [10−1]": 1.8}, "hole_density_of_states_mass_mₑ": 2.3, "effective_density_of_valence_states_at_300_K_per_cm3": 8.7e+19, "distance_to_the_next_valence_band_of_its_spin_eV": 0.0}, "ground_state": {"method": "r²SCAN", "program": "dft", "energy_above_hull_meV_per_atom": 30, "magnetic_order": "antiferromagnetic"}, "notes_on_the_results": {"notes": ["The magnetic cell is twice as large as the crystal's primitive cell. That folds the bands, so the next band can be the same one, brought from another wavevector.", "The remaining notes are on the crystal's structure and ground state.", "Without a U, the gap in r²SCAN of a compound with moments on an open d shell can be several times too narrow."]}, "run_times": {"this_property": ["r²SCAN single point with band energies, 6 runs (14 atoms, 180 k-points, spin-polarised): from 41 s (bands at 59 k-points) to 88 s (bands at 320 k-points) on 16 vCPUs (AMD EPYC), summing to 7.2 min.", "BoltzTraP2, band interpolation and Boltzmann transport (14 atoms, 14 bands, 681 irreducible k-points): 31 s on 4 vCPUs (Intel Xeon).", "Together these used 2.0 vCPU-hours."]}}